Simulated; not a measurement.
{"material": "amorphous SiO₂/largely crystalline HfO₂ with an oxide layer of Ac, at 10.9×10¹⁴ cations/cm²", "family": "thinner and thicker dipole layers between amorphous silica and largely crystalline hafnia", "design": {"dopant": "Ac", "codopant": null, "share": 50, "cations": 12}, "added_cations_1e14_per_cm2": {"Ac": 10.88}, "method": "Learned potentials made this structure. NEP89 quenched the two films, and PET-MAD relaxed them, and then, with every mass set to 25 u, melted the middle of the stack at 5000 K, held it at 3200 K for 4.5 ps, cooled it to 1400 K in 9 ps and then to 100 K, and relaxed it. r²SCAN at 500 eV (PAW, Γ point, dipole correction) then relaxed it for up to 12 steps, towards 0.12 eV/Å. Atoms tagged 0 stayed where the potentials put them, and those tagged 2 moved as one body. The undoped stacks' and crystalline oxides' values were calculated beforehand in the DFT code, with the same PAW files. A threshold shift is the vacuum step of a blank, which is the same stack with a layer of HfO₂, less this stack's. The blank's layer has as many cations as this one. What HSE06 adds to the blank is taken from a blank with eight. No cell was tested for whether bonds still join the silica to the hafnia.", "check_against_measurements": "At this dose the method failed its check. With La, Al and Y, mean shifts from the blank were 0.37 V off, where predicting no shift gives 0.29, though the three came out in the measured order. From the stack with no layer, which wasn't the check's zero, they were 0.20 V off. The measured values were interpolated or scaled from other doses, and the other elements and quantities are unchecked at this one. No measured shift was compared for Ac.", "limits": "There is no silicon channel, gate metal or fixed charge, and the layer was put at the interface by hand. The potentials have no explicit long-range electrostatics. PET-MAD's energies favour large dipoles more than r²SCAN's do, so it probably exaggerates differences between layers. The slab's free faces can set its gap. The melt's height is fixed by an assumed volume for each oxide, which the added thickness mostly repeats.", "note": "This is one small glass. Its step scatters from glass to glass by 0.6 to 1.2 V, depending on the layer, so only the mean of many is a prediction. A state's shares are as the DFT code divides it among the atoms, and another division would give other shares.", "zero_of_the_shifts": "The blank only adds HfO₂ to HfO₂, which should shift nothing, yet its vacuum step lies 0.41 ± 0.05 V from that of the stack with no layer, for an unknown cause. So the zero of these shifts is unsure by about that much, and those from the blank were mostly more negative than the measured ones.", "threshold_shift_of_all_cells_V": {"mean": -0.761, "standard_error": 0.081, "cells": 127, "mean_from_the_stack_with_no_layer": -0.349}, "r2SCAN": {"vacuum_step_hafnia_less_silica_eV": -0.796, "slab_gap_eV": 3.621, "highest_filled_state_shares": {"O": 0.9, "Si": 0.01, "Hf": 0.0, "Ac": 0.09}, "lowest_empty_state_shares": {"O": 0.39, "Si": 0.0, "Hf": 0.61, "Ac": 0.0}, "threshold_shift_V": -0.315, "largest_force_left_eV_per_angstrom": 0.061, "dopants": {"Ac": {"effective_coordination_number": 6.1, "oxygen_bond_angstrom": 2.554, "share_of_its_oxygens_on_Si": 0.52, "share_of_its_oxygens_on_Hf": 0.43}}, "Si_O_Si_bridges": 39, "oxygens_on_one_Si": 18, "O_O_bonds": 0}, "structure_from_the_learned_potentials": {"cell_angstrom": [10.5, 10.5, 32.0], "elements": "O O O Si O Si Si Si O O O O O O Si O Si Si O O O O O O Si O Si O O Si Si Si O Si O O O Si Si O O O O O O O O Si O O O Si O Si O O O O O O Si O Si O Si O Si O Si O Si O O O O O O O Hf O O O O O O Hf Hf Hf O Hf O Hf O O Hf O O O O O O O O O O Hf O O Hf O O O O Hf O Hf Hf O O O O Hf O Hf O O Hf O O O Hf Hf O O Hf Hf Hf Hf O Hf Hf O O Hf O O Ac O O O Ac Ac Ac O O O O O O O Ac O Ac Ac O Ac Ac Ac O Ac Ac O O O", "tags": "101000111111111001111000110001010101111100111011101011100000001001110000112112112122122211111222121211211222112211112222212112211111212222212221111111111111111111111111111111", "positions_angstrom": [[6.801, 7.789, 14.316], [4.009, 0.845, 5.963], [1.452, 0.084, 16.247], [4.506, 9.771, 6.078], [3.148, 3.468, 6.43], [2.521, 4.906, 7.027], [3.047, 5.167, 9.978], [6.61, 3.58, 11.045], [7.249, 9.385, 12.299], [8.815, 7.22, 12.679], [8.716, 3.036, 16.597], [4.229, 10.013, 17.319], [3.073, 3.587, 10.321], [10.0, 5.216, 14.017], [6.254, 2.648, 14.002], [4.399, 2.02, 8.323], [7.486, 9.611, 6.27], [3.992, 2.286, 9.906], [6.537, 8.922, 17.704], [8.566, 8.714, 9.931], [10.149, 7.641, 15.028], [7.993, 0.663, 6.128], [10.472, 0.589, 6.513], [8.596, 8.468, 5.855], [7.75, 9.859, 10.778], [6.506, 5.025, 10.274], [9.773, 7.464, 6.411], [3.448, 8.718, 5.367], [9.188, 4.302, 8.54], [4.923, 8.614, 17.809], [3.411, 1.947, 7.026], [7.331, 7.819, 12.8], [0.634, 7.739, 5.522], [8.768, 1.701, 15.662], [2.069, 1.305, 7.684], [1.627, 0.405, 13.574], [1.754, 5.978, 10.536], [10.049, 6.751, 13.665], [1.589, 7.392, 11.364], [8.041, 3.066, 10.585], [2.666, 6.396, 6.319], [0.243, 10.16, 8.908], [6.271, 7.148, 11.733], [3.188, 1.057, 10.583], [2.834, 8.371, 11.523], [9.349, 5.873, 6.338], [6.194, 9.844, 10.042], [1.328, 1.121, 15.006], [0.465, 8.232, 10.536], [8.902, 1.745, 8.406], [5.442, 2.529, 10.618], [9.834, 4.478, 7.052], [4.222, 5.981, 10.724], [9.21, 2.961, 9.473], [0.103, 2.716, 10.206], [1.863, 9.152, 7.207], [10.144, 7.732, 7.988], [6.03, 9.548, 5.497], [9.42, 3.087, 6.247], [0.948, 4.583, 7.201], [9.185, 1.55, 6.806], [3.348, 5.159, 8.384], [5.72, 6.434, 10.368], [7.209, 9.273, 7.832], [2.166, 7.961, 6.093], [6.493, 3.648, 12.693], [10.056, 8.663, 9.294], [10.263, 1.738, 14.974], [1.078, 0.036, 7.568], [4.611, 9.432, 7.676], [5.838, 8.989, 8.63], [5.655, 7.423, 9.019], [1.928, 3.814, 18.051], [6.036, 2.284, 20.743], [1.772, 4.35, 26.581], [8.764, 0.525, 11.047], [1.535, 8.115, 17.629], [4.211, 0.841, 26.631], [9.863, 7.74, 21.052], [9.833, 0.961, 19.286], [1.807, 2.603, 24.624], [3.51, 1.221, 19.433], [1.771, 0.85, 26.577], [7.024, 7.844, 26.582], [8.113, 0.434, 21.611], [5.649, 4.344, 25.108], [0.4, 4.347, 25.105], [8.317, 6.093, 26.205], [1.118, 4.387, 22.856], [7.185, 2.434, 22.414], [9.128, 8.348, 19.346], [1.922, 6.202, 22.414], [3.162, 7.825, 22.708], [4.214, 4.343, 26.632], [5.648, 0.842, 25.108], [9.462, 0.846, 26.633], [4.384, 7.893, 19.157], [1.809, 9.595, 24.623], [7.648, 1.877, 14.462], [9.464, 4.345, 26.631], [7.848, 3.904, 19.202], [8.341, 8.127, 22.379], [9.78, 2.598, 24.815], [1.05, 2.359, 20.856], [5.845, 7.837, 22.922], [8.315, 9.593, 26.207], [9.785, 9.598, 24.818], [4.532, 2.593, 24.818], [6.973, 9.59, 22.548], [4.978, 4.269, 18.691], [7.059, 6.096, 24.622], [9.783, 6.095, 24.812], [3.541, 5.818, 21.063], [5.094, 4.365, 20.692], [5.738, 9.665, 20.92], [10.03, 1.074, 21.27], [8.314, 2.595, 26.208], [4.534, 9.592, 24.815], [7.06, 9.589, 24.624], [7.023, 4.347, 26.578], [1.773, 7.844, 26.575], [4.411, 0.88, 21.113], [1.81, 6.092, 24.619], [6.995, 3.833, 17.51], [6.989, 5.69, 16.692], [4.534, 6.093, 24.815], [0.398, 0.848, 25.108], [3.771, 3.112, 21.638], [3.168, 9.492, 20.857], [8.998, 2.805, 21.785], [1.946, 9.552, 22.511], [2.06, 2.569, 22.536], [9.465, 7.843, 26.628], [5.918, 0.86, 23.003], [0.4, 7.844, 25.103], [5.652, 7.842, 25.108], [3.064, 6.092, 26.204], [3.064, 2.594, 26.206], [4.214, 7.842, 26.632], [7.297, 6.25, 22.432], [3.065, 9.591, 26.206], [7.057, 2.593, 24.625], [7.02, 0.844, 26.578], [4.532, 7.837, 21.196], [8.923, 5.88, 21.386], [0.449, 9.622, 21.07], [5.217, 5.99, 15.09], [4.513, 7.52, 16.68], [3.138, 0.774, 22.665], [2.239, 2.413, 15.347], [7.54, 0.455, 18.877], [2.582, 6.112, 18.368], [6.054, 10.093, 15.381], [0.637, 0.856, 23.01], [6.21, 1.931, 17.465], [5.719, 3.581, 15.225], [4.232, 9.094, 14.241], [6.035, 6.265, 20.888], [8.399, 0.319, 16.419], [2.654, 5.82, 15.799], [10.092, 4.234, 19.842], [10.232, 5.6, 17.786], [0.641, 0.828, 11.299], [1.577, 10.139, 18.743], [6.346, 4.315, 22.629], [4.336, 10.067, 12.132], [8.841, 7.337, 17.171], [2.14, 8.332, 15.279], [0.62, 7.784, 22.92], [3.756, 2.38, 17.39], [0.662, 4.283, 15.872], [0.962, 7.145, 12.86], [5.298, 1.37, 13.715], [0.949, 6.471, 20.615]]}, "structure_after_r2SCAN": {"cell_angstrom": [10.5, 10.5, 32.0], "elements": "O O O Si O Si Si Si O O O O O O Si O Si Si O O O O O O Si O Si O O Si Si Si O Si O O O Si Si O O O O O O O O Si O O O Si O Si O O O O O O Si O Si O Si O Si O Si O Si O O O O O O O Hf O O O O O O Hf Hf Hf O Hf O Hf O O Hf O O O O O O O O O O Hf O O Hf O O O O Hf O Hf Hf O O O O Hf O Hf O O Hf O O O Hf Hf O O Hf Hf Hf Hf O Hf Hf O O Hf O O Ac O O O Ac Ac Ac O O O O O O O Ac O Ac Ac O Ac Ac Ac O Ac Ac O O O", "tags": "101000111111111001111000110001010101111100111011101011100000001001110000112112112122122211111222121211211222112211112222212112211111212222212221111111111111111111111111111111", "positions_angstrom": [[7.241, 7.508, 14.187], [4.009, 0.845, 5.963], [1.867, 0.039, 15.988], [4.506, 9.771, 6.078], [3.148, 3.468, 6.43], [2.521, 4.906, 7.027], [3.085, 5.16, 9.974], [6.595, 3.506, 10.956], [7.348, 9.236, 12.245], [9.112, 7.195, 12.375], [9.121, 2.725, 16.403], [4.524, 9.61, 16.864], [3.136, 3.597, 10.339], [10.238, 5.049, 13.522], [6.467, 2.49, 13.85], [4.399, 2.02, 8.323], [7.486, 9.611, 6.27], [3.976, 2.26, 9.904], [6.885, 8.606, 17.264], [8.56, 8.704, 9.88], [10.408, 7.391, 14.788], [7.993, 0.663, 6.128], [10.472, 0.589, 6.513], [8.596, 8.468, 5.855], [7.757, 9.832, 10.75], [6.4, 4.888, 10.086], [9.773, 7.464, 6.411], [3.448, 8.718, 5.367], [9.188, 4.302, 8.54], [5.282, 8.257, 17.372], [3.411, 1.947, 7.026], [7.6, 7.652, 12.639], [0.634, 7.739, 5.522], [9.11, 1.49, 15.335], [2.069, 1.305, 7.684], [1.964, 0.027, 13.326], [1.76, 5.981, 10.363], [10.31, 6.618, 13.366], [1.717, 7.422, 11.153], [8.051, 3.044, 10.554], [2.666, 6.396, 6.319], [0.243, 10.16, 8.908], [6.498, 6.928, 11.646], [3.096, 1.064, 10.502], [2.975, 8.37, 11.085], [9.349, 5.873, 6.338], [6.2, 9.835, 10.028], [1.65, 0.917, 14.657], [0.471, 8.245, 10.508], [8.902, 1.745, 8.406], [5.448, 2.403, 10.61], [9.834, 4.478, 7.052], [4.255, 5.963, 10.763], [9.235, 2.959, 9.468], [0.138, 2.742, 10.167], [1.863, 9.152, 7.207], [10.144, 7.732, 7.988], [6.03, 9.548, 5.497], [9.42, 3.087, 6.247], [0.948, 4.583, 7.201], [9.185, 1.55, 6.806], [3.348, 5.159, 8.384], [5.752, 6.36, 10.313], [7.209, 9.273, 7.832], [2.166, 7.961, 6.093], [6.517, 3.618, 12.609], [10.058, 8.672, 9.287], [10.555, 1.482, 14.5], [1.078, 0.036, 7.568], [4.611, 9.432, 7.676], [5.838, 8.989, 8.63], [5.655, 7.423, 9.019], [2.215, 3.478, 17.555], [6.693, 1.869, 20.266], [2.502, 4.009, 26.098], [8.728, 0.526, 11.015], [2.011, 7.829, 17.351], [4.94, 0.5, 26.148], [10.452, 7.419, 20.518], [10.302, 0.842, 18.896], [2.537, 2.262, 24.142], [4.11, 0.929, 18.983], [2.5, 0.509, 26.095], [7.753, 7.503, 26.099], [8.759, 0.125, 21.241], [6.378, 4.003, 24.625], [1.13, 4.006, 24.623], [9.046, 5.752, 25.723], [1.792, 4.057, 22.438], [7.807, 2.088, 21.936], [9.548, 8.167, 18.96], [2.55, 5.864, 21.877], [3.774, 7.496, 22.243], [4.943, 4.002, 26.149], [6.378, 0.501, 24.626], [10.191, 0.505, 26.151], [4.853, 7.564, 18.765], [2.539, 9.254, 24.141], [7.951, 1.85, 14.195], [10.194, 4.004, 26.148], [7.829, 3.804, 18.948], [8.978, 7.775, 21.893], [10.51, 2.257, 24.333], [1.677, 2.046, 20.397], [6.491, 7.483, 22.462], [9.044, 9.252, 25.724], [10.514, 9.257, 24.335], [5.261, 2.252, 24.335], [7.603, 9.238, 22.05], [5.294, 3.941, 18.141], [7.788, 5.754, 24.14], [10.512, 5.754, 24.329], [4.188, 5.493, 20.616], [5.87, 3.992, 20.053], [6.386, 9.322, 20.435], [10.639, 0.789, 20.849], [9.043, 2.254, 25.726], [5.263, 9.251, 24.333], [7.789, 9.248, 24.142], [7.753, 4.006, 26.096], [2.502, 7.503, 26.092], [5.021, 0.553, 20.629], [2.539, 5.751, 24.136], [7.221, 3.53, 17.096], [7.308, 5.322, 16.238], [5.263, 5.752, 24.332], [1.127, 0.507, 24.625], [4.471, 2.775, 21.112], [3.801, 9.204, 20.435], [9.609, 2.518, 21.348], [2.569, 9.23, 22.025], [2.756, 2.279, 22.007], [10.194, 7.502, 26.145], [6.554, 0.501, 22.556], [1.13, 7.503, 24.62], [6.381, 7.501, 24.626], [3.794, 5.751, 25.721], [3.793, 2.253, 25.724], [4.943, 7.501, 26.149], [7.938, 5.899, 21.896], [3.794, 9.25, 25.723], [7.786, 2.252, 24.143], [7.75, 0.502, 26.096], [5.143, 7.456, 20.744], [9.516, 5.557, 20.795], [1.035, 9.318, 20.616], [5.446, 5.742, 14.572], [4.837, 7.102, 16.337], [3.766, 0.47, 22.204], [2.543, 2.249, 14.738], [8.041, 0.072, 18.469], [3.075, 5.76, 17.963], [6.473, 9.848, 15.029], [1.29, 0.531, 22.558], [6.601, 1.549, 17.044], [5.881, 3.323, 15.117], [4.609, 8.704, 13.898], [6.664, 5.955, 20.381], [8.794, 0.038, 15.958], [2.961, 5.589, 15.278], [10.482, 3.758, 19.158], [10.51, 5.302, 17.354], [0.622, 0.855, 11.336], [2.158, 9.891, 18.377], [7.012, 3.982, 22.18], [4.331, 10.061, 12.037], [9.009, 7.016, 16.781], [2.483, 8.108, 15.019], [1.252, 7.45, 22.443], [4.076, 2.051, 16.834], [0.983, 4.136, 15.381], [1.255, 7.118, 12.68], [5.558, 1.198, 13.545], [1.553, 6.137, 20.128]]}, "run_times": ["melt and quench of 2 cells with the learned potential PET-MAD, 64 runs (174 atoms): 2,699 to 5,147 s each on 4 vCPUs (AMD EPYC, Intel Xeon).", "r²SCAN relaxation, 128 runs (174 atoms): 419 to 4,135 s each on 16 vCPUs (AMD EPYC, Intel Xeon).", "a step, with no result as it stopped with an error, 8 runs: 7 to 9 s each on 16 vCPUs (AMD EPYC, Intel Xeon)."]}